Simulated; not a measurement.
{"formula": "La2Cu3AuGe4", "space_group": "P-4m2", "property": "orbital make-up of the electronic states", "method": {"name": "r²SCAN, with Löwdin's projections of the states", "program": "our DFT code", "known_error": "In our tests on 61 crystals, our DFT code and VASP agreed within 0.05 eV on a centre and 1 point on a share nine times in ten, but another choice of orbitals often changes a share by 10 to 60% of itself, and typically moves a centre by 0.1 eV, or by 0.3 for an early metal's d and 0.7 for a metal's p."}, "notes": ["Our DFT code projects the states on free atoms' orbitals, made orthogonal by Löwdin's method, and our own script averages over energy, so counts and shares are approximate.", "A shell's centre is the mean energy of the middle 80% of its filled states, over all its element's atoms, and its marks are the means around their 10% and 90% points. Its count includes its share of the bonds, so a formally empty shell has one too.", "Energies are from the Fermi level, and states are counted down to −12 eV, or −17 for La 5d, Ge 4s and Ge 4p. A shell may have gaps between its marks, so its centre is a mean and needn't be a level. Weight in a distant band can pull a mark far out, and the centre too.", "Densities of states are of both spins, and are converged to about 5%, except beside narrow peaks and in dips. Those at the Fermi level are averaged over about 0.1 eV, so beside a steep edge they take in its tail.", "The rest of the states lies in shells that aren't named, such as most elements' outer s, or in no orbital, as between the atoms. Most metals' empty p shells aren't projected on, so their neighbours' counts and shares take in part of that weight.", "The d shell of La is wide enough to take in part of the neighbours' states, so its weight in the filled states and at the Fermi level can be too high.", "The f shell of La is empty in the free atom, so its count is mixed in from other states, and its weight in the filled states and at the Fermi level depends much on the projection.", "These states are calculated without spin–orbit coupling, which would split Au 5d."], "structure": {"cell": {"a": 4.323, "c": 10.061}, "sites": [["La", "2g", 0, 0.5, 0.2549], ["Cu", "1a", 0, 0, 0], ["Cu", "2g", 0, 0.5, 0.6208], ["Au", "1b", 0.5, 0.5, 0], ["Ge", "1c", 0.5, 0.5, 0.5], ["Ge", "1d", 0, 0, 0.5], ["Ge", "2g", 0, 0.5, 0.8613]], "relaxed_in": "r²SCAN", "starting_structure": "a calculated one from the Alexandria database"}, "values": {"filled_shells": {"La 5d": {"electrons_per_atom": 2.3, "centre_eV": -2.73, "lower_mark_eV": -8.2, "upper_mark_eV": -0.5}, "La 4f": {"electrons_per_atom": 0.2, "centre_eV": -1.89, "lower_mark_eV": -5.6, "upper_mark_eV": -0.2}, "Cu 3d": {"electrons_per_atom": 9.7, "centre_eV": -3.43, "lower_mark_eV": -4.4, "upper_mark_eV": -2.3}, "Au 5d": {"electrons_per_atom": 9.5, "centre_eV": -5.29, "lower_mark_eV": -6.3, "upper_mark_eV": -3.3}, "Ge 4s": {"electrons_per_atom": 1.5, "centre_eV": -8.67, "lower_mark_eV": -10.5, "upper_mark_eV": -2.9}, "Ge 4p": {"electrons_per_atom": 3.0, "centre_eV": -3.08, "lower_mark_eV": -6.3, "upper_mark_eV": -0.7}}, "states_at_the_fermi_level_per_eV_per_atom": 0.33, "mean_states_per_eV_per_atom_in_ranges_from_the_fermi_level": {"−1.5 to 0 eV": 0.49, "−0.3 to 0 eV": 0.35, "0 to 0.3 eV": 0.34, "0 to 1.5 eV": 0.27}, "shares_at_the_fermi_level_percent": {"Ge 4p": 43, "La 5d": 25, "Cu 3d": 12, "La 4f": 6, "Au 5d": 4, "Ge 4s": 4, "the rest": 6}, "states_at_the_fermi_level_per_eV_per_atom_of_its_element": {"La 5d": 0.41, "La 4f": 0.091, "Cu 3d": 0.13, "Au 5d": 0.13, "Ge 4s": 0.032, "Ge 4p": 0.35}}, "ground_state": {"method": "r²SCAN", "program": "our DFT code", "energy_above_hull_meV_per_atom": 25, "magnetic_order": "none"}, "notes_on_the_results": {"notes": ["Within 1.5 eV of the Fermi level the density of states, per eV and atom and averaged over about 0.1 eV, is highest (0.64) at the lower end of that range. Within 1.5 eV of the Fermi level it is lowest (0.21) at +0.95 eV."]}, "run_times": {"this_property": ["Our DFT code, r²SCAN single point with density of states (10 atoms, 256 k-points, 1,575-point k-mesh for the density of states): 33 s on 16 vCPUs (AMD EPYC)."]}}